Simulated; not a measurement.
{"formula": "YbP", "space_group": "Fm-3m", "property": "relaxed structure and ground state", "method": {"name": "HSEsol", "program": "dft", "in_general": "The crystal is relaxed with density functional theory in a plane-wave PAW code, using HSEsol, a hybrid of PBEsol with a quarter of exact exchange at short range, with spin. DFT starts from a learned potential's guess (PET-MAD or PET-OMat) where that lies near the starting structure, and from the starting structure too where the guess goes far. A few collinear magnetic orders are tried wherever a moment survives, and the relaxation keeps the starting symmetry unless such an order lowers it. All this is at 0 K, for perfectly ordered crystals, without zero-point energy, spin–orbit coupling, a Hubbard U or long-range dispersion forces. Here r²SCAN relaxes each crystal first and searches its magnetic orders. HSEsol then relaxes it again on a coarser k-mesh, and its energy is corrected to the usual mesh by the change that r²SCAN shows between the two. In HSE06, where we tested it, that leaves an error of about 2 meV per atom in an insulator, and up to 20 in a metal. Where both functionals give a crystal no moments and a gap of over 0.15 eV, and r²SCAN shows that the coarser mesh displaces its structure, that is corrected in the same way.", "caveats": ["HSEsol keeps HSE06's screening length, which HSE06's authors chose partly by its agreement with 13 solids' measured band gaps."]}, "notes": ["Yb's 4f electrons are in the valence. Functionals often place such levels poorly, and we haven't tested HSEsol on them.", "HSEsol began from r²SCAN's result, and ran on a coarser k-mesh. Its energy is corrected to the usual mesh by the change that r²SCAN shows between the two, which in a metal leaves it uncertain by 5 to 20 meV per atom."], "caution": "Some of these results are doubtful; see the notes after them.", "values": {"volume_Å3_per_atom": 21.6, "density_g_per_cm3": 7.84, "formation_energy_eV_per_atom": -1.196, "band_gap_eV": 0.0, "magnetic_order": "ferromagnetic", "net_spin_moment_μB_per_formula_unit": 0.76, "largest_atomic_spin_moment_μB": 1.0}, "structure": {"cell": {"a": 5.57}, "sites": [["Yb", "4a", 0, 0, 0], ["P", "4b", 0.5, 0.5, 0.5]], "relaxed_in": "HSEsol", "starting_structure": "a calculated one from the Materials Project", "before_relaxation": {"space_group": "Fm-3m", "cell": {"a": 5.8}, "sites": [["Yb", "4a", 0, 0, 0], ["P", "4b", 0.5, 0.5, 0.5]]}}, "notes_on_the_results": {"notes": ["Relaxed YbP: space group Fm-3m, 2 atoms in the primitive cell, 21.60 Å³ per atom, 7.84 g/cm³", "Neighbours: Yb has 6 P at 2.79 Å [YbP₆ octahedron]. P has 6 Yb at 2.79 Å. The shortest Yb–Yb distance is 3.94 Å.", "Formation energy: −1.196 eV per atom, from fcc Yb (space group Fm-3m) and black P (space group Cmce; measured enthalpies start from red P or else from white P, which lies higher).", "Magnetism: undecided, since no other order was obtained on this structure. The results here are for the one that reached it, which is ferromagnetic, with a net moment of 0.76 μB per formula unit (μ₀M = 0.206 T). That doubt is from r²SCAN's search. The moments within atomic spheres, whose radii are about 0.4 of each atom's shortest bond and so grow with it, are Yb 1.00 and 0.40; P 0.04 μB. This order is the lowest that a search in r²SCAN found from four collinear starts.", "This order strains the crystal by up to 1.1% and shifts atoms by up to 0.04 Å, which is averaged out in the structure above.", "r²SCAN had relaxed the crystal to 22.02 Å³ per atom.", "Band gap (HSEsol): none, so it is a metal. The run keeps the crystal's symmetry, so it would miss a gap that needs orbitals or charges to order."]}, "run_times": {"this_calculation": ["r²SCAN single point, 9 runs: from 2 s (2 atoms, 11×11×11 k-mesh, light settings) to 1.9 min (4 atoms, 864 k-points, spin-polarised, light settings) on 4 vCPUs, summing to 5.5 min.", "r²SCAN single point, 2 runs (4 atoms, 2,916 k-points, spin-polarised): 35 to 71 s each on 16 vCPUs.", "r²SCAN relaxation, 2 runs (2 atoms, spin-polarised): 38 s (17×17×17 k-mesh, 4 steps) and 81 s (12×12×12 k-mesh, 5 steps) on 4 vCPUs.", "r²SCAN relaxation, 2 runs (4 atoms, 2,916 k-points, spin-polarised): 59 s (5 steps) and 2.1 min (4 steps) on 16 vCPUs (AMD EPYC).", "HSEsol relaxation (4 atoms, 256 k-points, spin-polarised, 5 steps): 18 min on 16 vCPUs (Intel Xeon).", "Together these used 6.4 vCPU-hours."]}}